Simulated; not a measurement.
{"fragment": "CH3N", "formula": "CH3N", "face": "Ru(10-11)", "about": "Part of a network of reactions for the thermal atomic layer deposition of Ru on itself. The slab was cut from the crystal at rev-vdW-DF2's lattice (a = 2.711, c = 4.276 Å), and is 6.5 Å thick, with its lowest 50% of atoms held. In rev-vdW-DF2 its surface energy is 10% above that of the lowest face that was tried, (0001). In rev-vdW-DF2's tests of this slab with Cl, CO and an adatom, a finer k-mesh than the energies' moved an energy of adsorption by up to 0.02 eV (1.0%), a wider cell (where the site was the same) by 0.008 eV (0.4%), and more held layers by 0.09 eV (4.8%), where the percentages are of those energies' mean size.", "method": "Plane-wave PAW DFT. rev-vdW-DF2 made the structures and vibrations, from starts that learned potentials proposed, and r²SCAN+rVV10, optB88-vdW and RPBE are single points on those structures. optB88-vdW is close kin to rev-vdW-DF2, so their agreement shows little, and RPBE has no dispersion, so it binds large fragments too weakly. A star marks what is adsorbed. Each fragment is alone in its cell on a clean face, where a film that grows is crowded and rough. Energies are electronic, with no zero-point energy unless they say so. The slab is Ru56, with its lowest 28 atoms held, in a cell of 0.93 nm² by 22.5 Å, with a dipole correction. Its k-mesh is 2×2 shifted for structures and 3×3 for energies, which are extrapolated from a Gaussian smearing of 0.2 eV. Each energy had a search for lower electronic states. rev-vdW-DF2's also tested for a magnet, and the other methods have spin only where it found one. Free molecules and solids were relaxed in rev-vdW-DF2 too, in cells and meshes of their own, and each method has one cutoff for them and the slab. Atoms count as bonded within 1.22 times the sum of their covalent radii plus 0.1 Å, and hollows of different stacking aren't told apart. Wavenumbers are with the slab held still, so by the reduced mass the stretch of a bond to one of its atoms is too low, by up to about half where that atom is much the lighter.", "search": "The learned potential PET-MAD relaxed 40 starts, which were made by docking it at random sites. It then tried 16 changes to the lowest. Another learned potential relaxed 96 more starts. DFT relaxed 4 of the proposed structures.", "known_errors": ["Against 9 binding energies of H, O and small molecules on Ru, Rh and Ir, derived from measurements, the mean absolute error was 0.33 eV (29% of the mean size) in rev-vdW-DF2, 0.49 (43%) in r²SCAN+rVV10, 0.33 (29%) in optB88-vdW and 0.29 (25%) in RPBE. In rev-vdW-DF2, all of them were too strong. RPBE's error is mostly that of NH₃ and two alkanes, which it binds too weakly or not at all. In rev-vdW-DF2, 7 differences between them of over 0.2 eV (0.61 on average) were 25% off, and 100% had the right sign. So rev-vdW-DF2 missed our pass mark (0.2 eV and 25%, with differences under 50% off and 85% right in sign). Trends between faces are barely tested. No measured case had a halogen, a precursor or a large ligand, or was on Mo or a compound.", "A random 75 early fragments were searched again, about three times as hard and from another seed. In rev-vdW-DF2 that found a state over 0.1 eV lower (3% of a mean formation energy) in 6 of them, by at most 0.8 eV. The larger ones among them had had about 50 to 65 starts on PET-MAD, where later ones have 112."], "first_starts_that_became_something_else_on_PET-MAD": {"CN* + 3 H*": 1}, "formation_energy_eV": {"reaction": "CH4(g) + NH3(g) → CH3N* + 2 H2(g)", "rev-vdW-DF2": -0.32, "r²SCAN+rVV10": -0.24, "optB88-vdW": -0.31, "RPBE": 0.49, "range": "0.81 eV, 238% of their mean size (0.08 eV without RPBE)", "signs": "differ, but only by RPBE's"}, "in_rev-vdW-DF2": {"bonded": "N to 3 Ru", "bonds_to_the_slab_Å": {"N5–Ru(s)": [2.02, 2.02, 2.02]}, "own_bonds_Å": {"C1–H2": 1.1, "C1–H3": 1.1, "C1–H4": 1.1, "C1–N5": 1.46}, "bader_charge_e": -0.55, "bader_charges_e": {"C1": 0.34, "H2": 0.03, "H3": 0.03, "H4": 0.03, "N5": -0.98}, "work_function_eV": {"clean": 5.2, "with_it": 4.71}, "d_band_centre_of_the_bonded_atoms_when_clean_eV": -1.38, "largest_move_of_a_slab_atom_Å": 0.07, "wavenumbers_cm-1": "132 136 151 398 407 410 1067 1068 1075 1373 1417 1418 2914 2984 2989", "poses_and_their_eV_above_it_on_the_structures_mesh": [["N to 3 Ru", 0.0], ["N to 4 Ru", 0.09], ["N to 3 Ru", 0.16]], "structure_Å": "C1 0.00 0.00 2.71; H2 0.98 -0.02 3.22; H3 -0.58 -0.88 3.01; H4 -0.54 0.91 3.02; N5 0.19 0.00 1.27; Ru(s) -1.13 0.00 -0.25; Ru(s) 1.08 1.35 0.07; Ru(s) 1.08 -1.37 0.07"}, "run_times": ["a search for a fragment's poses with the learned potential PET-MAD (61 atoms): 90 s on 16 vCPUs (Intel Xeon).", "relaxations with a learned potential, and not DFT (61 atoms): 12 s on one shared H100.", "rev-vdW-DF2 relaxation of a slab, 5 runs (56 to 61 atoms): 27 to 286 s each on 16 vCPUs (AMD EPYC, Intel Xeon).", "rev-vdW-DF2 single point on a slab, with a search for lower electronic states, 4 runs (56 to 61 atoms): 19 to 244 s each on 16 vCPUs (AMD EPYC).", "r²SCAN+rVV10 single point on a slab, with a search for lower electronic states, 2 runs (56 to 61 atoms): 105 to 134 s each on 16 vCPUs (AMD EPYC).", "optB88-vdW single point on a slab, with a search for lower electronic states, 2 runs (56 to 61 atoms): 40 to 45 s each on 16 vCPUs (AMD EPYC).", "RPBE single point on a slab, with a search for lower electronic states, 2 runs (56 to 61 atoms): 32 to 65 s each on 16 vCPUs (AMD EPYC, Intel Xeon).", "rev-vdW-DF2 force constants of an adsorbate by finite differences in the DFT code (61 atoms): 1,077 s on 16 vCPUs (Intel Xeon)."]}